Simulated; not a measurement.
{"formula": "Zn2Ga2O5", "space_group": "R3m", "property": "piezoelectric response", "method": {"name": "r²SCAN, from the Berry phases and stresses of strained cells, the Born charges and the vibrations at Γ, at 0 K", "program": "dft", "known_error": "In our tests of r²SCAN on three crystals like wurtzite, d₃₃ was 2 to 20% from the measured one, and a soft crystal's coefficients, or those whose electrons' and atoms' parts largely cancel, can be much further off."}, "notes": ["The coefficients are the independent ones of one domain, in Voigt's notation, with x along a and y in the plane of a and b. e is for a held strain, and d for a free crystal.", "The remaining notes are on the crystal's structure and ground state.", "The gap of an oxide of Zn, Cd, In or tetravalent Sn in r²SCAN is often half the real one."], "structure": {"cell": {"a": 3.176, "c": 33.635}, "sites": [["Zn", "3a", 0, 0, 0], ["Zn", "3a", 0, 0, 0.1598], ["Ga", "3a", 0, 0, 0.4133], ["Ga", "3a", 0, 0, 0.5798], ["O", "3a", 0, 0, 0.08], ["O", "3a", 0, 0, 0.2183], ["O", "3a", 0, 0, 0.3538], ["O", "3a", 0, 0, 0.4728], ["O", "3a", 0, 0, 0.9415]], "relaxed_in": "r²SCAN", "starting_structure": "a calculated one from the Alexandria database"}, "values": {"largest_longitudinal_e_C_per_m2": 0.19, "largest_longitudinal_d_pC_per_N": 2.3, "largest_shear_d_pC_per_N": 4.6, "size_of_hydrostatic_d_pC_per_N": 0.0, "largest_longitudinal_g_mV_m_per_N": 21.6, "largest_thickness_coupling_k2_percent": 0.1, "largest_shear_thickness_coupling_k2_percent": 0.6, "largest_clamped_film_e31f_C_per_m2": 0.3, "largest_harvesting_figure_GPa": 0.9, "e_C_per_m2": {"e15": -0.03, "e22": 0.18, "e31": -0.03, "e33": 0.03}, "d_pC_per_N": {"d15": 0.1, "d22": 2.3, "d31": -0.1, "d33": 0.2}, "elastic_constants_GPa": {"C11": 261, "C12": 181, "C13": 117, "C33": 312, "C44": 51.1, "C14": 6.4}}, "ground_state": {"method": "r²SCAN", "program": "dft", "energy_above_hull_meV_per_atom": 89, "magnetic_order": "none"}, "notes_on_the_results": {"notes": ["The longitudinal e is largest in size along (x, y, z) = (0.00, −0.99, 0.13), at −0.19 C/m². Of that, +0.04 comes from the electrons with the atoms held, and −0.23 from the atoms' shifts, to which the vibration at 454 cm⁻¹ (86% O and 13% Zn, by kinetic energy) gives −0.32.", "A plate's most nearly longitudinal thickness vibration has a coupling k² of up to 0.1%, with the plate's normal along (x, y, z) = (0.00, −0.99, 0.12). Along it, the static permittivity with the cell held is 11.9, and the stiffness against stretching is 263 GPa. A shear thickness vibration's k² is up to 0.6%, with the normal along (x, y, z) = (0.51, 0.84, 0.18). Its motion is along (x, y, z) = (0.82, −0.46, −0.33), with an e of 0.16 C/m² in size and a stiffness at zero field of 38.1 GPa. The static permittivity along that normal is 11.9.", "In a film that its substrate holds in the plane, the transverse coefficient e₃₁,f, which is the charge on its faces for a stretch in the plane, is up to 0.30 C/m² in size, with the film's normal along (x, y, z) = (0.00, −1.00, 0.07). With that normal, e₃₁,f is +0.30 C/m² for a stretch along (x, y, z) = (1.00, 0.00, 0.00), against +0.09 for one across that. Of the +0.30, −0.08 comes from the electrons with the atoms held, and +0.38 from the atoms' shifts, to which the vibration at 451 cm⁻¹ (86% O and 13% Zn, by kinetic energy) gives +0.53. The harvesting figure e₃₁,f²/ε is up to 0.9 GPa, with the normal along (x, y, z) = (0.00, −1.00, 0.07), where the film's relative permittivity is 11.9.", "In size, the largest longitudinal d is 2.3 pC/N, along (x, y, z) = (0.00, −1.00, 0.00). The largest voltage coefficient g of a plate with electrodes on its faces, which is d over the free crystal's permittivity, both along its normal, is 21.6 mV m/N, along (x, y, z) = (0.00, −1.00, 0.00). The largest shear coefficient of any cut is 4.6 pC/N in size, with the field along a, and the shear in a plane that contains the field. The hydrostatic coefficient, which is the polarisation that an equal pressure on all sides gives, is 0.0 pC/N in size. For a field along the polar axis, in whichever sense gives the larger result, the least of the three principal strain coefficients is −0.1 pC/N. That is no further from zero than its error of 0.8 pC/N, so its sign isn't settled."]}, "run_times": {"this_property": ["r²SCAN DFPT Γ-point phonons, permittivity and Born charges with their ground state (9 atoms, 169 k-points, further k-points of its own for the field's response): 40 s on 16 vCPUs (AMD EPYC).", "r²SCAN single point with Berry-phase polarisation (9 atoms, 11×11×11 k-mesh): 74 s on 4 vCPUs (AMD EPYC).", "r²SCAN single point with Berry-phase polarisation, 4 runs (9 atoms, 11×11×11 k-mesh): 39 to 65 s each on 16 vCPUs, summing to 3.4 min.", "Together these used 70 vCPU-minutes."]}}